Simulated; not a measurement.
{"property": "core-level binding energies and their shifts (XPS)", "surface": "hydroxylated anatase TiO₂(001), with 4.7 terminal OH per nm²", "species": "SiMe3(NMe2) ((dimethylamino)trimethylsilane), after a reaction on the surface. It has become C5H16NSi (with H from the slab, with no bond to the surface). Within the slab 1 O–H bond opened.", "structure_from": "r²SCAN+rVV10 in our DFT code relaxed it, after a search with a learned potential. That search was for the whole adsorbate and met this product on the way, so other products may lie lower, and the barrier to it wasn't calculated. In that functional it lies at -1.36 eV from the clean slab and the free adsorbate.", "series": ["Core levels of the products of the adsorption of trimethylsilyl compounds, Me3SiX, on hydroxylated anatase TiO₂(001), with 4.7 terminal OH per nm², changing the group X", "Core levels of the products of the adsorption of SiMe3(NMe2) on hydroxylated crystalline oxides, changing the oxide", "Core levels of the products of the adsorption of SiMe3(NMe2) on anatase TiO₂(001), changing how the surface is ended"], "slab": "The slab was cut from the bulk crystal, with 4 trilayers, of which the lowest 2 are held. Split water has opened every third row of its Ti–O–Ti bridges, at places that were sought with the learned potential PET-MAD and ranked in r²SCAN+rVV10. Its back has the same ending, which is held too. Here its cell has 27 H, 78 O, 36 Ti, Si, 5 C and N in all, on 1.28 nm², which makes 0.78 of the added species per nm². The spacing of the opened rows is this cell's, and the slab leaves out the real clean face's reconstruction. One OH in six gives no hydrogen bond.", "definition": "A binding energy is the energy that takes one electron out of that atom's core shell, with the other electrons relaxed and the nuclei held, as in the main line of an X-ray photoelectron spectrum (XPS). It counts from the clean face's vacuum level, with the substrate's own lines held where they are on the clean face, as spectra are aligned in practice. A measured spectrum counts from the sample's Fermi level, and so lies several eV lower, so it's the distances between the lines here, the substrate's included, that compare with one. A shift is this line less the other, so that a positive one is a higher binding energy. Its initial-state part is the change in the depth of the shell's Kohn–Sham level without a hole, and its final-state part is the rest, which is negative where the hole is better screened. Satellites, multiplets and vibrations are left out.", "method": "Plane-wave PAW DFT in VASP 6.6.1, in r²SCAN, HSE06 and PBEsol, all on that one structure, with a cutoff of 450 eV, real-space projectors, Gaussian smearing of 0.05 eV, a shifted 2×2 mesh, and the Coulomb kernel cut off across the vacuum. The PAW files are H, O, Ti_sv, Si_GW, C and N_GW. Each energy is the difference of two self-consistent total energies, with and without the hole (ΔSCF). The hole is spherical and has no spin, and the rest of the core is frozen. The runs have no spin. The electron leaves the slab. Our own classical correction turns the thin slab, with a hole in every cell, into a thick solid with one hole. It treats the hole as a charge in a layered dielectric (after Komsa and Pasquarello, Phys. Rev. Lett. 110, 095505, 2013), whose permittivity is the slab's own answer to a field in r²SCAN. With a hole the bands' fillings are held, with few or no empty bands, so VASP's warnings of too few bands and of their order are expected. The energy is minimised until a step gains under 3 meV, or for at most 16 steps (twice, if those still gain over 30), in PBEsol from the ground state's orbitals, and then in each other functional from the last one's. That aims at the state which grows out of the ground state, though where the hole pulls an empty level down, electrons can drift into it. HSE06 took one point of that mesh, plus r²SCAN's change from there to the whole mesh. Charges are Bader's, from critic2, and count the hole's own. They're only a rough guide to a shift, since a hole makes its atom's basin swell, and the border between two atoms of one element moves easily. So a species' gain of Bader electrons overstates what the hole draws from the slab, most of all where its atom is bonded to the surface. A bond here is a distance within about 0.4 Å of the sum of two covalent radii. For H that is 0.3 Å, so a line's fragment may be named without an H that bridges to the surface.", "scale": "The calculation gives only differences, so each functional is made to match one measured line of each element, which no shift depends on: Si 2p3/2 at 107.1 eV in SiH4 gas (our estimate from the 107.3 eV that Ozaki et al., 2016 give for Si 2p, which we take for the doublet's centre); N 1s at 405.52 eV in NH3 gas (as given by Jana and Herbert, 2023); C 1s at 290.84 eV in CH4 gas (as given by Wang and Chong, 2025); O 1s at 539.9 eV in H2O gas (as given by Ozaki et al., 2016); Ti 2p3/2 at 453.8 eV from the Fermi level in titanium (as given by the X-Ray Data Booklet), with HSE06 made to match r²SCAN on TiCl4 gas instead. ", "known_errors": "Our lab check was on OH, water and small molecules on oxides, half of them on TiO₂. r²SCAN missed 14 measured shifts between two lines of one element in one sample by 0.30 eV on average, or 11% of their mean size (HSE06 by 0.31 eV and PBEsol by 0.29 eV), and by 1.1 at most, and had the right sign in 14 of the 14 of 0.2 eV or more. It missed 4 distances between lines of unlike elements by 0.34 eV on average, or 0.16% (HSE06 by 0.26 eV and PBEsol by 0.53 eV), and by 0.5 at most. That met our own marks. It had no case like this one, with such a species on this sort of substrate, so these values' errors may be larger. The scale of Ti is set in a metallic crystal, and carries over to other materials less well. On such scales r²SCAN's binding energies of gases were off from measurements by -0.1 to +0.1 eV for Sn, -1.2 to -0.3 eV for Ti, -1.1 to -0.3 eV for Cr, +0.3 to +0.4 eV for Fe and +0.2 to +0.9 eV for Co (at most 0.3%), and no other element was tested. A distance between such a line and another element's has that error too, and shifts between like compounds should be surer. On the molecules by which we chose the PAW files, r²SCAN's shifts differed on average from those of all-electron PySCF, whose whole core relaxes, by 0.18 eV for Si (7%; 6 molecules; 0.11 eV in the final-state part alone), 0.04 eV for N (1%; 8 molecules; 0.02 eV in the final-state part alone), 0.05 eV for C (1%; 10 molecules; 0.03 eV in the final-state part alone), 0.03 eV for O (2%; 8 molecules; 0.05 eV in the final-state part alone) and 0.09 eV for Ti (3%; 3 molecules; 0.10 eV in the final-state part alone). In tests on a few insulators and semiconductors, a line moved by 0.03 eV on average and 0.16 at most with the holes twice as far apart, at the same coverage (21 holes, in PBEsol); by 0.03 eV on average and 0.10 at most with a thicker slab (9 holes, in PBEsol); by 0.01 eV on average and 0.08 at most with a finer k-mesh (15 holes, in PBEsol); by 0.03 eV on average and 0.13 at most with a cutoff of 600 eV and exact projectors (9 holes, in r²SCAN). Between our thin slabs of one compound, the distance of the substrate's own lines from each other varies by up to about 0.4 eV (0.7 in SrTiO₃). No shift of a surface species from a free molecule was checked against measurements, and such a one also has the error of the face's vacuum level. The lines are for this coverage, and include the field of the species in the other cells. In three PBEsol tests outside metals, a quarter of the coverage moved a line by 0.14 to 0.37 eV, or 14 to 27% of the species' change to the vacuum level. A line also depends on its structure: bonds 0.02 Å shorter moved one molecule's Hf 4f by 0.22 eV.", "substrate": {"about": "Its own lines are of a hole on one atom near the clean slab's middle, which is only 5 Å under its outermost atoms, moved by their initial-state shifts to the mean of that element's atoms there.", "binding_energy_eV": {"Ti 2p3/2": {"r²SCAN": 463.5, "HSE06": 463.84, "PBEsol": 463.03}, "O 1s": {"r²SCAN": 535.65, "HSE06": 535.76, "PBEsol": 535.69}}, "standard_deviation_of_those_atoms'_levels_in_r²SCAN_eV": {"Ti": 0.06, "O": 0.12}, "electronic_permittivity_in_the_slab's_middle_in_r²SCAN": 5.6, "change_of_the_vacuum_level_from_the_clean_face's_in_r²SCAN_eV": -1.62}, "lines": [{"line": "Si 2p3/2", "atom": "Si1", "which_is": "Si in C5H16NSi (which has no bond to the surface), bonded to 3 C and N", "atoms_like_it_with_itself": 1, "bond_lengths_ang": {"C": [1.85, 1.85, 1.86], "N": [1.85]}, "height_over_the_clean_face's_outermost_heavy_atom_ang": 3.0, "binding_energy_eV": {"r²SCAN": 107.35, "HSE06": 107.42, "PBEsol": 107.28}, "shifts": [{"from": "free SiMe3(NMe2)'s Si bonded to N and 3 C", "eV": {"r²SCAN": 1.5, "HSE06": 1.55, "PBEsol": 1.42}, "initial-state_part_in_r²SCAN_eV": 2.38, "final-state_part_in_r²SCAN_eV": -0.88}], "in_r²SCAN": {"bader_charge_without_and_with_the_hole_e": [2.83, 2.01], "species'_gain_of_bader_electrons_with_the_hole": 0.07, "correction_for_the_hole's_images_already_included_eV": 3.15}}, {"line": "N 1s", "atom": "N2", "which_is": "N in C5H16NSi (which has no bond to the surface), bonded to H, 2 C and Si", "atoms_like_it_with_itself": 1, "bond_lengths_ang": {"H": [1.07], "C": [1.49, 1.49], "Si": [1.85]}, "hydrogen_bonds": ["donated to O, 1.57 Å from the H"], "height_over_the_clean_face's_outermost_heavy_atom_ang": 2.1, "binding_energy_eV": {"r²SCAN": 406.6, "HSE06": 406.71, "PBEsol": 406.63}, "shifts": [{"from": "free SiMe3(NMe2)'s N bonded to 2 C and Si", "eV": {"r²SCAN": 2.87, "HSE06": 2.95, "PBEsol": 2.75}, "initial-state_part_in_r²SCAN_eV": 3.94, "final-state_part_in_r²SCAN_eV": -1.07}], "in_r²SCAN": {"bader_charge_without_and_with_the_hole_e": [-1.46, -1.33], "species'_gain_of_bader_electrons_with_the_hole": 0.11, "correction_for_the_hole's_images_already_included_eV": 3.01}}, {"line": "C 1s", "atom": "C3", "which_is": "C in C5H16NSi (which has no bond to the surface), bonded to 3 H and N", "atoms_like_it_with_itself": 2, "bond_lengths_ang": {"H": [1.09, 1.09, 1.09], "N": [1.49]}, "height_over_the_clean_face's_outermost_heavy_atom_ang": 2.1, "binding_energy_eV": {"r²SCAN": 292.12, "HSE06": 292.19, "PBEsol": 292.02}, "shifts": [{"from": "free SiMe3(NMe2)'s C bonded to 3 H and N", "eV": {"r²SCAN": 0.96, "HSE06": 1.02, "PBEsol": 0.87}, "initial-state_part_in_r²SCAN_eV": 2.0, "final-state_part_in_r²SCAN_eV": -1.04}], "in_r²SCAN": {"bader_charge_without_and_with_the_hole_e": [0.27, -0.8], "species'_gain_of_bader_electrons_with_the_hole": 0.07, "correction_for_the_hole's_images_already_included_eV": 3.01}}, {"line": "C 1s", "atom": "C4", "which_is": "C in C5H16NSi (which has no bond to the surface), bonded to 3 H and Si", "atoms_like_it_with_itself": 2, "bond_lengths_ang": {"H": [1.09, 1.09, 1.09], "Si": [1.85]}, "height_over_the_clean_face's_outermost_heavy_atom_ang": 2.2, "binding_energy_eV": {"r²SCAN": 290.32, "HSE06": 290.38, "PBEsol": 290.31}, "shifts": [{"from": "free SiMe3(NMe2)'s C bonded to 3 H and Si", "eV": {"r²SCAN": 0.65, "HSE06": 0.69, "PBEsol": 0.57}, "initial-state_part_in_r²SCAN_eV": 1.65, "final-state_part_in_r²SCAN_eV": -1.0}], "in_r²SCAN": {"bader_charge_without_and_with_the_hole_e": [-0.86, -1.45], "species'_gain_of_bader_electrons_with_the_hole": 0.05, "range_of_the_like_atoms'_initial-state_shifts_from_this_one_eV": [0.0, 0.06], "correction_for_the_hole's_images_already_included_eV": 3.06}}, {"line": "C 1s", "atom": "C5", "which_is": "C in C5H16NSi (which has no bond to the surface), bonded to 3 H and Si", "atoms_like_it_with_itself": 1, "bond_lengths_ang": {"H": [1.09, 1.09, 1.09], "Si": [1.86]}, "height_over_the_clean_face's_outermost_heavy_atom_ang": 4.7, "binding_energy_eV": {"r²SCAN": 291.04, "HSE06": 291.1, "PBEsol": 291.03}, "shifts": [{"from": "free SiMe3(NMe2)'s C bonded to 3 H and Si", "eV": {"r²SCAN": 1.37, "HSE06": 1.41, "PBEsol": 1.29}, "initial-state_part_in_r²SCAN_eV": 2.12, "final-state_part_in_r²SCAN_eV": -0.75}], "in_r²SCAN": {"bader_charge_without_and_with_the_hole_e": [-0.73, -1.4], "species'_gain_of_bader_electrons_with_the_hole": 0.06, "correction_for_the_hole's_images_already_included_eV": 3.34}}, {"line": "O 1s", "atom": "O6", "which_is": "surface O bonded to Ti", "atoms_like_it_with_itself": 1, "bond_lengths_ang": {"Ti": [1.72]}, "hydrogen_bonds": ["accepted from O, 1.54 Å from the H", "accepted from O, 2.11 Å from the H", "accepted from N, 1.57 Å from the H"], "height_over_the_clean_face's_outermost_heavy_atom_ang": -0.3, "binding_energy_eV": {"r²SCAN": 535.35, "HSE06": 535.33, "PBEsol": 535.47}, "shifts": [{"from": "the substrate's own line", "eV": {"r²SCAN": -0.3, "HSE06": -0.42, "PBEsol": -0.22}, "initial-state_part_in_r²SCAN_eV": -0.58, "final-state_part_in_r²SCAN_eV": 0.28}], "in_r²SCAN": {"bader_charge_without_and_with_the_hole_e": [-1.12, -0.7], "correction_for_the_hole's_images_already_included_eV": 2.57}}], "agreement_of_the_functionals": {"shifts_whose_sign_they_agree_on": 6, "shifts_whose_sign_they_disagree_on": 0, "their_mean_span": "0.15 eV, or 12% of the shifts' mean size"}, "clean_face's_top_atoms'_binding_energies_in_r²SCAN_eV": ["O bonded to H and Ti, 0.1 Å deep: 536.17", "O bonded to H and Ti, 0.1 Å deep: 536.97", "O bonded to 2 Ti, 0.9 Å deep: 535.73", "O bonded to 3 Ti, 1.9 Å deep: 535.79", "O bonded to 3 Ti, 3.5 Å deep: 535.63"], "structure": {"about": "In Å, with z along the outward normal. The atoms with lines are numbered, and the rest of the species and the slab's nearest atoms follow.", "cell_ang": [[11.325, 0.0, 0.0], [0.0, 11.325, 0.0], [0.0, 0.0, 27.0]], "atoms": ["Si1 0.00 0.00 0.00", "N2 -1.62 0.18 -0.88", "C3 -2.46 -1.04 -0.89", "C4 0.86 -1.43 -0.80", "C5 -0.41 -0.34 1.79", "O6 -0.57 0.65 -3.24", "H -1.31 0.36 -1.88", "H 0.81 -1.38 -1.89", "H 1.91 -1.43 -0.52", "H 0.43 -2.39 -0.50", "C 0.86 1.63 -0.21", "H 1.94 1.49 -0.07", "H 0.52 2.37 0.51", "H 0.72 2.05 -1.21", "H -0.98 0.46 2.25", "H 0.53 -0.44 2.35", "H -0.95 -1.28 1.92", "C -2.41 1.38 -0.46", "H -1.89 -1.86 -1.33", "H -3.34 -0.86 -1.49", "H -2.76 -1.29 0.13", "H -1.82 2.27 -0.63", "H -2.68 1.29 0.59", "H -3.31 1.42 -1.08", "H -0.74 2.17 -3.12", "Ti -0.80 -0.48 -4.53", "H 1.52 0.79 -3.10", "H -4.62 1.62 -3.04", "O -4.48 0.63 -3.04", "O -0.81 3.17 -3.01", "O -0.84 -2.16 -3.76", "O 1.08 -0.49 -5.06", "O -2.70 -0.30 -4.97", "O -4.62 -2.10 -3.84", "H 3.00 2.22 -3.05", "O 2.49 0.73 -3.19", "O 3.00 -2.11 -3.85", "O -4.97 3.15 -3.10", "Ti -4.59 -0.41 -4.48", "O -0.82 0.06 -6.50", "O 3.26 3.19 -3.07", "Ti 2.94 -0.45 -4.55"]}, "run_times": ["the ground state of a slab in VASP, in PBEsol and then r²SCAN, with its answer to a field (148 atoms): 2,386 s on 16 vCPUs (AMD EPYC).", "the ground state of a slab in VASP, in PBEsol and then r²SCAN and then HSE06 (148 atoms): 6,226 s on 16 vCPUs (AMD EPYC).", "a core hole of a slab in VASP, in PBEsol and then r²SCAN, 6 runs (148 atoms): 901 to 1,120 s each on 16 vCPUs (AMD EPYC, Intel Xeon).", "a core hole of a slab in VASP, in PBEsol and then r²SCAN and then HSE06, 6 runs (148 atoms): 2,216 to 3,742 s each on 16 vCPUs (AMD EPYC, Intel Xeon)."]}